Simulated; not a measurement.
{"formula": "LaFe2SnO6", "space_group": "P1", "property": "electric field gradients and quadrupole couplings", "method": {"name": "r²SCAN+U (U = 2.5 eV on Fe)", "program": "dft", "known_error": "In our tests on 74 crystals, none a known magnet or with a U, 83 quadrupole couplings lay typically 10% from the measured ones, but small ones can be far off, and in four salts with nearly degenerate d orbitals Fe's Mössbauer splittings were mostly 1.6 to 3 times too large."}, "notes": ["The gradients are for atoms at rest. Vzz is the tensor's principal value of largest size. A coupling is the size of eQVzz/h, for the isotope's tabulated quadrupole moment Q (Stone, IAEA, INDC(NDS)-0833, 2021). A site's number counts its element's sites in the structure's order.", "Spin–orbit coupling is left out, which can move the gradients at and beside Sn. In our tests it moved some heavy elements' by next to nothing, and Bi's in Bi₂Se₃ by over half.", "The gradients are those of the magnetic state, whose order, uneven filling of the orbitals or slight distortion can give a site a gradient or an asymmetry that the structure's symmetry forbids. Where it makes a site's atoms differ, the largest is given. An NQR line leaves out the hyperfine field of that order, which would split it.", "The remaining notes are on the crystal's structure and ground state.", "In our tests on oxides, the gap in r²SCAN with a U missed measured ones by 0.5 eV on average, and was about as often too wide as too narrow.", "r²SCAN+U can choose the wrong magnetic order, or give one to a crystal that really has none."], "caution": "Some of these results are doubtful; see the notes after them.", "structure": {"cell": {"a": 5.412, "b": 5.415, "c": 5.744, "alpha": 116.78, "beta": 91.15, "gamma": 119.84}, "sites": [["La", "1a", 0, 0, 0], ["Fe", "1a", 0.2243, 0.4511, 0.6675], ["Fe", "1a", 0.7428, 0.4782, 0.1989], ["Sn", "1a", 0.5261, 0.0558, 0.572], ["O", "1a", 0.1273, 0.5861, 0.397], ["O", "1a", 0.3912, 0.3307, 0.8762], ["O", "1a", 0.4425, 0.2806, 0.4021], ["O", "1a", 0.5481, 0.9327, 0.8683], ["O", "1a", 0.8255, 0.967, 0.4013], ["O", "1a", 0.9435, 0.4932, 0.8649]], "relaxed_in": "r²SCAN+U (U = 2.5 eV on Fe)", "starting_structure": "a calculated one from the Alexandria database"}, "values": {"sites": {"La": {"Vzz_1e21_V_per_m2": 15.6, "asymmetry": 0.3, "Vzz_axis": "at 72° to its shortest bond (to O)", "isotope": "139La", "quadrupole_coupling_size_MHz": 77.6, "highest_NQR_line_MHz": 16.5}, "Fe1": {"Vzz_1e21_V_per_m2": 2.27, "asymmetry": 0.47}, "Fe2": {"Vzz_1e21_V_per_m2": 16.5, "asymmetry": 0.12}, "Sn": {"Vzz_1e21_V_per_m2": 3.95, "asymmetry": 0.17}, "O1": {"Vzz_1e21_V_per_m2": -5.41, "asymmetry": 0.99, "isotope": "17O", "quadrupole_coupling_size_MHz": 3.35, "highest_NQR_line_MHz": 0.887}, "O2": {"Vzz_1e21_V_per_m2": -4.07, "asymmetry": 0.27, "isotope": "17O", "quadrupole_coupling_size_MHz": 2.52, "highest_NQR_line_MHz": 0.745}, "O3": {"Vzz_1e21_V_per_m2": 5.49, "asymmetry": 0.95, "isotope": "17O", "quadrupole_coupling_size_MHz": 3.4, "highest_NQR_line_MHz": 0.906}, "O4": {"Vzz_1e21_V_per_m2": -4.25, "asymmetry": 0.06, "isotope": "17O", "quadrupole_coupling_size_MHz": 2.63, "highest_NQR_line_MHz": 0.788}, "O5": {"Vzz_1e21_V_per_m2": 5.57, "asymmetry": 0.96, "isotope": "17O", "quadrupole_coupling_size_MHz": 3.45, "highest_NQR_line_MHz": 0.918}, "O6": {"Vzz_1e21_V_per_m2": -4.09, "asymmetry": 0.09, "isotope": "17O", "quadrupole_coupling_size_MHz": 2.53, "highest_NQR_line_MHz": 0.759}}}, "ground_state": {"method": "r²SCAN+U", "program": "dft", "energy_above_hull_meV_per_atom": 86, "magnetic_order": "ferrimagnetic"}, "notes_on_the_results": {"notes": ["Where the asymmetry is near 1, Vzz's sign and axis say little.", "The remaining notes are on the crystal's structure and ground state.", "The lowest calculated mixture of competing phases rests on the fitted energy of Fe, with which that metal's compounds are usually off by 0.1 eV for each of its atoms, and seldom by over 0.3. Alloys and other metal-rich compounds of Fe are left out in r²SCAN+U, and one of them might lower the mixture.", "The electrons with a U may settle in several states, and this is the lowest that a search found in this cell."]}, "run_times": {"this_property": ["r²SCAN+U single point with electric field gradients (10 atoms, 7×7×7 k-mesh, spin-polarised): 49 s on 16 vCPUs (AMD EPYC)."]}}